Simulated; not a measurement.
{"material": "Hf(0001) on B-ended Ta₂B(001) (CuAl₂ structure)", "family": "metal films on borides", "design": {"metal": "Hf(0001)", "substrate": "Ta2B(001):B"}, "interface": "Hf(0001) on B-ended Ta₂B(001) (CuAl₂ structure)", "metal_structure": "hcp", "model": "A clean film on a clean face, at 0 K. It is strained to a common cell with at least six of its atoms to a layer, and never to a smaller one or a multiple of that, even where the two lattices match, so it usually meets the face at many different sites. The work of adhesion is the work to part them, or twice the metal's surface energy if that is less. The contact angle follows from it by the Young–Dupré equation.", "method": "r²SCAN+rVV10 with PAW at 450 eV, in the DFT code. The learned potential PET-MAD searched for the face's reconstruction and the film's placing, and DFT relaxed the lowest that it found, with the ceramic's lower half held and the film's outer layers rigid. There is no dipole correction. Each material's crystal and surface energy, and an insulator's band edges, were calculated once beforehand, and aren't among this design's timed runs.", "check_against_measurements": {"summary": "The work of adhesion was compared with published wetting, mostly read at second hand (Samsonov 1973, Passerone 2006 and 2007, and others). Nearly all is of liquid drops, whose works were divided by 0.78, the median ratio of the liquids' measured tensions to the calculated surface energies. On 18 pairs, changes were 1.21 J/m² off, against 1.36 for predicting none. All 18 were calculated to wet fully, though 13 were measured at over 90°, perhaps on oxidised faces. Each value is then twice the metal's surface energy, whatever the substrate. With one disputed pair, Cu on TiB₂, the method is no better than predicting no change. The height is unchecked. Those pairs are all on TiB₂, ZrB₂ and HfB₂, so the other borides are unchecked, as are films of Sb, Bi and compounds.", "properties": {"work of adhesion": {"bar": "missed, with an error in a change of 1.21 J/m² where at most 0.45 was allowed, and 55% of signs right where 80% were needed", "least_change_taken_as_resolved": "1.3 J/m²"}}}, "known_limit": "The work to part is the strained film's, while the metal's surface energy is the unstrained one. The contact angle, the cap on the work of adhesion and any interface energy therefore mix the two, and may be biased where the strain changes the film's area by over 5%, as it does in this cell. The size of that bias wasn't calculated.", "warnings": ["This face's ending names its highest atoms, or an ionic crystal's highest cation, which needn't make up its whole outer plane."], "work_of_adhesion_J_per_m2": 4.33, "work_to_part_J_per_m2": 4.65, "work_to_part_before_sides_relax_J_per_m2": 5.54, "work_to_part_by_PET_MAD_J_per_m2": 4.3, "contact_angle_degrees": 0, "metal_surface_energy_J_per_m2": 2.17, "ceramic_surface_energy_mean_of_both_faces_J_per_m2": 3.34, "first_layer_above_highest_ceramic_atom_angstrom": 1.53, "first_layer_to_nearest_ceramic_atom": {"Hf–Ta": {"least_angstrom": 2.72, "mean_angstrom": 2.85}, "Hf–B": {"least_angstrom": 2.39, "mean_angstrom": 2.49}}, "in_the_top_angstrom_of_a_cell_of_the_bare_face": "2 B and 4 Ta", "area_angstrom2": 133.4, "film_principal_strains": [0.0466, 0.0359], "angle_as_laid_between_film_shortest_in_plane_bond_and_face_shortest_repeat_degrees": 0.0, "k_mesh": [5, 1, 1], "crystals": ["Ta₂B is indexed in I4/mcm, with a = 5.775 Å, c = 4.853 Å, as DFT relaxed it. It started from the Crystallography Open Database's entry 1511330, which PET-MAD relaxed first."], "structure_relaxed_by_PET_MAD": {"cell_angstrom": [[5.775, 0.0, 0.0], [0.0, 23.101, 0.0], [0.0, 0.0, 28.419]], "elements": ["Ta", "Ta", "Ta", "Ta", "Ta", "Ta", "Ta", "Ta", "Ta", "Ta", "Ta", "Ta", "Ta", "Ta", "Ta", "Ta", "B", "B", "B", "B", "B", "B", "B", "B", "Ta", "Ta", "Ta", "Ta", "Ta", "Ta", "Ta", "Ta", "Ta", "Ta", "Ta", "Ta", "Ta", "Ta", "Ta", "Ta", "B", "B", "B", "B", "B", "B", "B", "B", "Ta", "Ta", "Ta", "Ta", "Ta", "Ta", "Ta", "Ta", "Ta", "Ta", "Ta", "Ta", "Ta", "Ta", "Ta", "Ta", "B", "B", "B", "B", "B", "B", "B", "B", "Ta", "Ta", "Ta", "Ta", "Ta", "Ta", "Ta", "Ta", "Ta", "Ta", "Ta", "Ta", "Ta", "Ta", "Ta", "Ta", "B", "B", "B", "B", "B", "B", "B", "B", "Hf", "Hf", "Hf", "Hf", "Hf", "Hf", "Hf", "Hf", "Hf", "Hf", "Hf", "Hf", "Hf", "Hf", "Hf", "Hf", "Hf", "Hf", "Hf", "Hf", "Hf", "Hf", "Hf", "Hf", "Hf", "Hf", "Hf", "Hf", "Hf", "Hf", "Hf", "Hf", "Hf", "Hf", "Hf", "Hf", "Hf", "Hf", "Hf", "Hf", "Hf", "Hf", "Hf", "Hf", "Hf", "Hf", "Hf", "Hf", "Hf", "Hf", "Hf", "Hf", "Hf", "Hf", "Hf", "Hf"], "positions_angstrom": [[4.829, 1.934, 5.5], [4.829, 7.709, 5.5], [4.829, 13.484, 5.5], [4.829, 19.26, 5.5], [0.947, 3.842, 5.5], [0.947, 9.617, 5.5], [0.947, 15.392, 5.5], [0.947, 21.167, 5.5], [1.934, 0.948, 5.5], [1.934, 6.723, 5.5], [1.934, 12.498, 5.5], [1.934, 18.273, 5.5], [3.841, 4.83, 5.501], [3.841, 10.606, 5.501], [3.841, 16.381, 5.501], [3.841, 22.156, 5.501], [2.888, 2.888, 6.632], [2.888, 8.663, 6.632], [2.888, 14.438, 6.632], [2.888, 20.214, 6.632], [0.0, 0.001, 6.638], [0.0, 5.776, 6.638], [0.0, 11.551, 6.638], [0.0, 17.326, 6.638], [1.92, 4.808, 7.89], [1.92, 10.583, 7.89], [1.92, 16.358, 7.89], [1.92, 22.134, 7.89], [4.807, 3.856, 7.889], [4.807, 9.631, 7.889], [4.807, 15.406, 7.889], [4.807, 21.181, 7.889], [3.855, 0.968, 7.889], [3.855, 6.743, 7.889], [3.855, 12.519, 7.889], [3.855, 18.294, 7.889], [0.968, 1.92, 7.89], [0.968, 7.696, 7.89], [0.968, 13.471, 7.89], [0.968, 19.246, 7.89], [0.0, 0.0, 9.082], [0.0, 5.775, 9.082], [0.0, 11.55, 9.082], [0.0, 17.326, 9.082], [2.888, 2.888, 9.082], [2.888, 8.663, 9.082], [2.888, 14.438, 9.082], [2.888, 20.213, 9.082], [4.796, 1.918, 10.377], [4.792, 7.689, 10.375], [4.808, 13.456, 10.295], [4.796, 19.264, 10.337], [0.979, 3.862, 10.382], [0.973, 9.621, 10.341], [0.964, 15.418, 10.289], [0.985, 21.177, 10.368], [1.918, 0.977, 10.376], [1.911, 6.75, 10.37], [1.941, 12.497, 10.285], [1.901, 18.32, 10.346], [3.864, 4.8, 10.384], [3.877, 10.564, 10.352], [3.826, 16.384, 10.277], [3.855, 22.121, 10.366], [2.888, 2.876, 11.801], [2.886, 8.693, 11.735], [2.886, 14.444, 11.547], [2.889, 20.182, 11.749], [5.776, -0.032, 11.67], [5.778, 5.799, 11.763], [5.797, 11.56, 11.608], [5.757, 17.326, 11.533], [1.956, 4.872, 12.818], [1.991, 10.698, 12.677], [1.823, 16.29, 12.752], [1.915, 22.09, 12.848], [4.836, 3.844, 12.839], [4.781, 9.75, 12.87], [4.791, 15.401, 12.581], [4.875, 21.077, 12.775], [3.838, 0.886, 12.819], [3.849, 6.795, 12.86], [3.936, 12.608, 12.756], [3.793, 18.172, 12.668], [0.936, 1.898, 12.843], [0.901, 7.813, 12.764], [0.983, 13.499, 12.593], [0.981, 19.114, 12.874], [5.753, -0.072, 13.89], [5.804, 5.821, 13.776], [5.9, 11.641, 13.676], [5.642, 17.236, 13.728], [2.888, 2.873, 13.787], [2.815, 8.719, 13.682], [2.889, 14.452, 13.48], [2.948, 20.154, 13.676], [4.5, 18.878, 15.307], [7.322, 17.23, 15.461], [4.04, 21.965, 15.369], [6.947, 20.73, 15.39], [4.667, 25.072, 15.342], [7.563, 23.838, 15.356], [4.043, 28.103, 15.374], [6.932, 26.935, 15.372], [4.571, 31.339, 15.396], [7.509, 29.962, 15.33], [4.244, 34.732, 15.467], [7.077, 33.135, 15.326], [4.362, 38.538, 15.29], [7.217, 36.522, 15.302], [5.318, 20.267, 17.929], [8.23, 18.72, 17.868], [5.388, 23.492, 17.898], [8.212, 21.944, 17.958], [5.354, 26.764, 17.965], [8.292, 25.234, 17.918], [5.392, 29.962, 17.901], [8.244, 28.436, 17.958], [5.316, 33.302, 17.898], [8.238, 31.717, 17.865], [5.28, 36.711, 17.788], [8.118, 34.996, 17.84], [5.254, 16.955, 17.835], [8.183, 38.325, 17.789], [4.352, 18.56, 20.405], [7.24, 16.91, 20.405], [4.352, 21.86, 20.405], [7.24, 20.21, 20.405], [4.352, 25.16, 20.405], [7.24, 23.51, 20.405], [4.352, 28.46, 20.405], [7.24, 26.81, 20.405], [4.352, 31.76, 20.405], [7.24, 30.11, 20.405], [4.352, 35.06, 20.405], [7.24, 33.41, 20.405], [4.352, 38.36, 20.405], [7.24, 36.71, 20.405], [5.315, 20.21, 22.919], [8.202, 18.56, 22.919], [5.315, 23.51, 22.919], [8.202, 21.86, 22.919], [5.315, 26.81, 22.919], [8.202, 25.16, 22.919], [5.315, 30.11, 22.919], [8.202, 28.46, 22.919], [5.315, 33.41, 22.919], [8.202, 31.76, 22.919], [5.315, 36.71, 22.919], [8.202, 35.06, 22.919], [5.315, 16.909, 22.919], [8.202, 38.36, 22.919]]}, "structure_relaxed_by_DFT": {"cell_angstrom": [[5.775, 0.0, 0.0], [0.0, 23.101, 0.0], [0.0, 0.0, 28.419]], "elements": ["Ta", "Ta", "Ta", "Ta", "Ta", "Ta", "Ta", "Ta", "Ta", "Ta", "Ta", "Ta", "Ta", "Ta", "Ta", "Ta", "B", "B", "B", "B", "B", "B", "B", "B", "Ta", "Ta", "Ta", "Ta", "Ta", "Ta", "Ta", "Ta", "Ta", "Ta", "Ta", "Ta", "Ta", "Ta", "Ta", "Ta", "B", "B", "B", "B", "B", "B", "B", "B", "Ta", "Ta", "Ta", "Ta", "Ta", "Ta", "Ta", "Ta", "Ta", "Ta", "Ta", "Ta", "Ta", "Ta", "Ta", "Ta", "B", "B", "B", "B", "B", "B", "B", "B", "Ta", "Ta", "Ta", "Ta", "Ta", "Ta", "Ta", "Ta", "Ta", "Ta", "Ta", "Ta", "Ta", "Ta", "Ta", "Ta", "B", "B", "B", "B", "B", "B", "B", "B", "Hf", "Hf", "Hf", "Hf", "Hf", "Hf", "Hf", "Hf", "Hf", "Hf", "Hf", "Hf", "Hf", "Hf", "Hf", "Hf", "Hf", "Hf", "Hf", "Hf", "Hf", "Hf", "Hf", "Hf", "Hf", "Hf", "Hf", "Hf", "Hf", "Hf", "Hf", "Hf", "Hf", "Hf", "Hf", "Hf", "Hf", "Hf", "Hf", "Hf", "Hf", "Hf", "Hf", "Hf", "Hf", "Hf", "Hf", "Hf", "Hf", "Hf", "Hf", "Hf", "Hf", "Hf", "Hf", "Hf"], "positions_angstrom": [[4.829, 1.934, 5.5], [4.829, 7.709, 5.5], [4.829, 13.484, 5.5], [4.829, 19.26, 5.5], [0.947, 3.842, 5.5], [0.947, 9.617, 5.5], [0.947, 15.392, 5.5], [0.947, 21.167, 5.5], [1.934, 0.948, 5.5], [1.934, 6.723, 5.5], [1.934, 12.498, 5.5], [1.934, 18.273, 5.5], [3.841, 4.83, 5.501], [3.841, 10.606, 5.501], [3.841, 16.381, 5.501], [3.841, 22.156, 5.501], [2.888, 2.888, 6.632], [2.888, 8.663, 6.632], [2.888, 14.438, 6.632], [2.888, 20.214, 6.632], [0.0, 0.001, 6.638], [0.0, 5.776, 6.638], [0.0, 11.551, 6.638], [0.0, 17.326, 6.638], [1.92, 4.808, 7.89], [1.92, 10.583, 7.89], [1.92, 16.358, 7.89], [1.92, 22.134, 7.89], [4.807, 3.856, 7.889], [4.807, 9.631, 7.889], [4.807, 15.406, 7.889], [4.807, 21.181, 7.889], [3.855, 0.968, 7.889], [3.855, 6.743, 7.889], [3.855, 12.519, 7.889], [3.855, 18.294, 7.889], [0.968, 1.92, 7.89], [0.968, 7.696, 7.89], [0.968, 13.471, 7.89], [0.968, 19.246, 7.89], [0.0, 0.0, 9.082], [0.0, 5.775, 9.082], [0.0, 11.55, 9.082], [0.0, 17.326, 9.082], [2.888, 2.888, 9.082], [2.888, 8.663, 9.082], [2.888, 14.438, 9.082], [2.888, 20.213, 9.082], [4.805, 1.918, 10.345], [4.791, 7.687, 10.341], [4.809, 13.459, 10.27], [4.804, 19.26, 10.319], [0.977, 3.862, 10.345], [0.974, 9.614, 10.316], [0.969, 15.423, 10.275], [0.986, 21.182, 10.335], [1.914, 0.967, 10.344], [1.916, 6.743, 10.341], [1.947, 12.493, 10.259], [1.898, 18.32, 10.321], [3.87, 4.808, 10.346], [3.878, 10.556, 10.315], [3.835, 16.382, 10.268], [3.863, 22.129, 10.337], [2.889, 2.887, 11.672], [2.888, 8.697, 11.676], [2.888, 14.436, 11.487], [2.896, 20.191, 11.678], [5.778, -0.024, 11.656], [5.779, 5.793, 11.704], [5.797, 11.545, 11.49], [5.76, 17.328, 11.526], [1.96, 4.856, 12.776], [1.996, 10.698, 12.657], [1.828, 16.273, 12.773], [1.921, 22.091, 12.807], [4.819, 3.849, 12.796], [4.788, 9.758, 12.849], [4.807, 15.388, 12.56], [4.875, 21.092, 12.74], [3.831, 0.915, 12.769], [3.86, 6.804, 12.832], [3.958, 12.593, 12.748], [3.773, 18.185, 12.656], [0.954, 1.915, 12.792], [0.902, 7.801, 12.722], [0.962, 13.486, 12.544], [0.996, 19.132, 12.849], [5.756, -0.04, 13.791], [5.807, 5.791, 13.708], [5.925, 11.618, 13.723], [5.637, 17.267, 13.712], [2.888, 2.879, 13.791], [2.806, 8.706, 13.677], [2.887, 14.426, 13.463], [2.961, 20.192, 13.657], [4.446, 18.875, 15.271], [7.268, 17.194, 15.475], [4.064, 21.979, 15.318], [6.967, 20.715, 15.35], [4.669, 25.081, 15.275], [7.548, 23.839, 15.296], [4.037, 28.127, 15.323], [6.924, 26.941, 15.32], [4.493, 31.4, 15.401], [7.462, 29.974, 15.279], [4.258, 34.763, 15.441], [7.081, 33.153, 15.303], [4.356, 38.526, 15.243], [7.168, 36.497, 15.238], [5.304, 20.252, 17.839], [8.21, 18.756, 17.786], [5.378, 23.52, 17.816], [8.184, 21.934, 17.874], [5.324, 26.79, 17.887], [8.293, 25.236, 17.834], [5.398, 29.967, 17.814], [8.226, 28.472, 17.882], [5.308, 33.341, 17.832], [8.183, 31.728, 17.81], [5.275, 36.767, 17.738], [8.09, 35.012, 17.779], [5.153, 16.961, 17.786], [8.188, 38.27, 17.735], [4.333, 18.565, 20.296], [7.22, 16.915, 20.296], [4.333, 21.865, 20.296], [7.22, 20.215, 20.296], [4.333, 25.166, 20.296], [7.22, 23.516, 20.296], [4.333, 28.466, 20.296], [7.22, 26.816, 20.296], [4.333, 31.766, 20.296], [7.22, 30.116, 20.296], [4.333, 35.066, 20.296], [7.22, 33.416, 20.296], [4.333, 38.366, 20.296], [7.22, 36.716, 20.296], [5.295, 20.215, 22.81], [8.183, 18.565, 22.81], [5.295, 23.516, 22.81], [8.183, 21.865, 22.81], [5.295, 26.816, 22.81], [8.183, 25.166, 22.81], [5.295, 30.116, 22.81], [8.183, 28.466, 22.81], [5.295, 33.416, 22.81], [8.183, 31.766, 22.81], [5.295, 36.716, 22.81], [8.183, 35.066, 22.81], [5.295, 16.915, 22.81], [8.183, 38.366, 22.81]]}, "work_of_adhesion_is_capped": "The calculated work to part is larger than the metal's own work of cohesion, so the work of adhesion is the latter. The work to part is the interface's, and a margin of under about 0.1 J/m² doesn't settle which would break first.", "notes_on_the_results": {"warnings": ["The ceramic's highest atom, from which the height is taken, is one B that stands 0.40 Å higher than the top of the bare face. It needn't have risen alone."]}, "run_times": ["search of a film's placings with PET-MAD (152 atoms): 166 s on 16 vCPUs (AMD EPYC).", "r²SCAN+rVV10 relaxation of a slab, 5 runs (56 to 152 atoms): 52 to 1,093 s each on 16 vCPUs (AMD EPYC)."]}